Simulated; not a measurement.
{"formula": "ReTe2", "space_group": "P-1", "property": "Seebeck coefficient against doping and temperature", "of": {"carriers": "electrons"}, "method": {"name": "Boltzmann equation at a constant relaxation time, on r²SCAN's bands with spin–orbit coupling and without rVV10", "program": "The DFT code and BoltzTraP2 26.3.1", "known_error": "In our tests on 18 doped crystals with gaps under 1 eV in r²SCAN, it missed 76 measured coefficients by 24 μV/K in the median, and nine in ten by under 100."}, "notes": ["BoltzTraP2 interpolated the bands from 513 k-points that symmetry leaves distinct, and misses further points near the edges by about 1 meV.", "The undoped values hang on the gap, and the coefficient above all on the assumption that electrons and holes have the same relaxation time. At 300 K they hold only for a perfect crystal, since a real one's defects can outnumber so few carriers.", "Each mass is that of one parabolic band with as many electrons and the same conductivity or Seebeck coefficient. Those are of the electrons alone, and count the undoped crystal's own among them.", "The values without an axis are for grains of all orientations side by side. In so low a symmetry the axes are the conductivity's principal ones, which are found anew at each doping and temperature.", "While one sign of carrier conducts, the coefficient depends on how the relaxation time changes with energy, and not on its length. The second set of values has scattering in proportion to the density of states, which in doped crystals missed measurements by more, nearly always falling short, and sometimes had the wrong sign.", "The highest power factor is sought among the dopings of 10¹⁷ to 10²¹ per cm³ that give the coefficient the carriers' own sign, and leave the Fermi level within 0.5 eV of the gap.", "Doping only moves the Fermi level in the static crystal's bands, which is crude at 10²¹ per cm³. Phonon drag and polarons are left out, and whether the crystal can be so doped or so heated isn't calculated.", "The remaining notes are on the crystal's structure and ground state.", "Without spin–orbit coupling, a narrow gap in r²SCAN+rVV10 of a compound of Sb, Te, Hg or Tl can be too wide as well as too narrow."], "caution": "Some of these results are doubtful; see the notes after them.", "structure": {"cell": {"a": 7.047, "b": 7.173, "c": 7.476, "alpha": 71.29, "beta": 76.75, "gamma": 60.98}, "sites": [["Re", "2i", 0.0109, 0.2981, 0.0035], ["Re", "2i", 0.4241, 0.3204, 0.0112], ["Te", "2i", 0.1128, 0.359, 0.2929], ["Te", "2i", 0.1659, 0.85, 0.185], ["Te", "2i", 0.3411, 0.6799, 0.7449], ["Te", "2i", 0.3784, 0.1228, 0.7865]], "relaxed_in": "r²SCAN+rVV10", "starting_structure": "a calculated one from the Materials Project"}, "values": {"net_doping_per_cm3": [1e+18, 1e+19, 1e+20, 1e+21], "seebeck_coefficient_microvolt_per_K": {"300 K": [-587, -390, -203, -63], "600 K": [-11, -425, -286, -108], "900 K": [113, 19, -284, -141]}, "seebeck_coefficient_with_scattering_by_density_of_states_microvolt_per_K": {"300 K": [-518, -321, -138, -15], "600 K": [137, -334, -219, -54], "900 K": [210, 146, -197, -91]}, "seebeck_coefficient_by_axis_microvolt_per_K": {"best conducting": {"300 K": [-590, -393, -206, -65], "600 K": [-81, -450, -287, -108], "900 K": [110, -39, -304, -142]}, "second": {"300 K": [-587, -390, -204, -65], "600 K": [54, -433, -289, -110], "900 K": [123, 23, -286, -142]}, "third": {"300 K": [-574, -377, -191, -54], "600 K": [37, -336, -273, -100], "900 K": [108, 111, -214, -138]}}, "conductivity_over_relaxation_time_1e18_per_ohm_m_s": {"300 K": [0.023, 0.23, 2.2, 16], "600 K": [0.078, 0.19, 1.7, 13], "900 K": [0.66, 0.63, 1.4, 11]}, "conductivity_over_relaxation_time_by_axis_1e18_per_ohm_m_s": {"best conducting": {"300 K": [0.037, 0.37, 3.6, 28], "600 K": [0.11, 0.31, 2.8, 22], "900 K": [0.86, 0.83, 2.3, 18]}, "second": {"300 K": [0.02, 0.2, 1.9, 14], "600 K": [0.068, 0.17, 1.5, 12], "900 K": [0.58, 0.55, 1.3, 9.7]}, "third": {"300 K": [0.012, 0.12, 1.2, 7.3], "600 K": [0.061, 0.099, 0.82, 5.8], "900 K": [0.53, 0.5, 0.71, 4.8]}}, "undoped_seebeck_coefficient_microvolt_per_K": {"300 K": 196, "600 K": 138, "900 K": 123}, "undoped_seebeck_coefficient_with_scattering_by_density_of_states_microvolt_per_K": {"300 K": 326, "600 K": 254, "900 K": 216}, "undoped_seebeck_coefficient_by_axis_microvolt_per_K": {"best conducting": {"300 K": 208, "600 K": 158, "900 K": 125}, "second": {"300 K": 297, "600 K": 146, "900 K": 134}, "third": {"300 K": 26, "600 K": 95, "900 K": 109}}, "undoped_conductivity_over_relaxation_time_1e18_per_ohm_m_s": {"300 K": 0.00025, "600 K": 0.081, "900 K": 0.66}, "undoped_conductivity_over_relaxation_time_by_axis_1e18_per_ohm_m_s": {"best conducting": {"300 K": 0.00033, "600 K": 0.11, "900 K": 0.87}, "second": {"300 K": 0.00024, "600 K": 0.072, "900 K": 0.58}, "third": {"300 K": 0.00017, "600 K": 0.063, "900 K": 0.54}}, "undoped_carriers_of_each_sign_per_cm3": {"300 K": 4200000000000000.0, "600 K": 1.7e+18, "900 K": 1.7e+19}, "fermi_level_above_the_conduction_band_bottom_eV": {"300 K": [-0.11, -0.05, 0.02, 0.14], "600 K": [-0.25, -0.17, -0.04, 0.11], "900 K": [-0.27, -0.25, -0.13, 0.08]}, "conductivity_mass_in_electron_masses": {"300 K": [1.2, 1.2, 1.3, 1.7], "600 K": [1.6, 1.6, 1.6, 2.1], "900 K": [2.1, 2.1, 2.1, 2.6]}, "seebeck_mass_in_electron_masses": {"300 K": [2.1, 2.1, 2.1, 2.2], "600 K": [2.1, 2.1, 2.1, 2.0], "900 K": [2.0, 2.0, 2.0, 1.9]}, "highest_power_factor_over_relaxation_time_1e10_W_per_m_K2_s": {"300 K": 10, "600 K": 19, "900 K": 23}, "doping_at_that_power_factor_per_cm3": {"300 K": 3e+20, "600 K": 4e+20, "900 K": 6e+20}, "seebeck_coefficient_at_that_power_factor_microvolt_per_K": {"300 K": -137, "600 K": -172, "900 K": -180}, "gap_of_these_bands_eV": 0.5}, "ground_state": {"method": "r²SCAN+rVV10", "program": "dft", "energy_above_hull_meV_per_atom": 60, "magnetic_order": "none"}, "notes_on_the_results": {"notes": ["The undoped crystal's own electrons and holes change the coefficient by 10 μV/K or more up to 10¹⁹ per cm³ at 600 K and up to 10²⁰ at 900 K, and the second set's often at heavier doping and lower temperature too. Those values, of which some even have their sign reversed, hang on the gap, and on giving electrons and holes the same relaxation time. r²SCAN usually makes a gap too narrow. HSE06 gives these bands a gap of 0.81 eV.", "The bands have a gap of 0.50 eV, against a gap of 0.55 eV without spin–orbit coupling.", "Within 0.3 eV of their bottom, the conduction bands have minima at a point near k = (−0.25, 0.42, 0.18) (2 valleys) and at a point near k = (0.32, 0.62, 0.22) (2 valleys, 0.29 eV higher). Here k is in the reciprocal axes of the conventional cell. Valleys with a barrier of under 15 meV between them count as one."]}, "run_times": {"this_property": ["r²SCAN single point, 2 runs (12 atoms): 8 s (36 k-points) and 58 s (140 k-points) on 4 vCPUs.", "r²SCAN single point with band energies, 2 runs (12 atoms, 100 k-points): 30 s (bands at 45 k-points) and 36 s (bands at 246 k-points) on 4 vCPUs.", "r²SCAN single point with band energies (12 atoms, 100 k-points, bands at 75 k-points): 10 s on 16 vCPUs (AMD EPYC).", "r²SCAN+SOC single point with band energies, 4 runs (12 atoms, 4×4×4 k-mesh): from 43 s (bands at 71 k-points) to 95 s (bands at 154 k-points) on 16 vCPUs (AMD EPYC), summing to 5.3 min.", "BoltzTraP2, band interpolation and Boltzmann transport (12 atoms, 11 bands, 513 irreducible k-points): 8 s on 4 vCPUs (AMD EPYC).", "BoltzTraP2, band interpolation and search for valleys (12 atoms, 11 bands, 513 irreducible k-points): 5 s on 4 vCPUs (AMD EPYC).", "Together these used 98 vCPU-minutes."]}}